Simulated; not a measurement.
{"formula": "Na2Mg(PO4)F", "space_group": "Pbcn", "property": "electric field gradients and quadrupole couplings", "method": {"name": "r²SCAN", "program": "dft", "known_error": "In our tests on 74 crystals, 83 quadrupole couplings of various elements lay typically 10% from the measured ones, and within 25% four times in five, though small ones can be far off."}, "notes": ["The gradients are for atoms at rest. Vzz is the tensor's principal value of largest size. A coupling is the size of eQVzz/h, for the isotope's tabulated quadrupole moment Q (Stone, IAEA, INDC(NDS)-0833, 2021). A site's number counts its element's sites in the structure's order.", "The remaining notes are on the crystal's structure and ground state.", "The gap in r²SCAN is typically 20 to 30% too narrow, by our tests."], "caution": "Some of these results are doubtful; see the notes after them.", "values": {"sites": {"Na1": {"Vzz_1e21_V_per_m2": 0.7, "asymmetry": 0.62, "Vzz_axis": "at 80° to its shortest bond (to F)", "isotope": "23Na", "quadrupole_coupling_size_MHz": 1.76, "highest_NQR_line_MHz": 0.935}, "Na2": {"Vzz_1e21_V_per_m2": 1.08, "asymmetry": 0.22, "Vzz_axis": "at 89° to its shortest bond (to O)", "isotope": "23Na", "quadrupole_coupling_size_MHz": 2.72, "highest_NQR_line_MHz": 1.37}, "Mg": {"Vzz_1e21_V_per_m2": 0.35, "asymmetry": 0.8, "isotope": "25Mg", "quadrupole_coupling_size_MHz": 1.68, "highest_NQR_line_MHz": 0.458}, "P": {"Vzz_1e21_V_per_m2": -1.65, "asymmetry": 0.4}, "O1": {"Vzz_1e21_V_per_m2": 8.75, "asymmetry": 0.18, "isotope": "17O", "quadrupole_coupling_size_MHz": 5.42, "highest_NQR_line_MHz": 1.61}, "O2": {"Vzz_1e21_V_per_m2": 8.67, "asymmetry": 0.25, "isotope": "17O", "quadrupole_coupling_size_MHz": 5.37, "highest_NQR_line_MHz": 1.59}, "O3": {"Vzz_1e21_V_per_m2": 8.05, "asymmetry": 0.06, "isotope": "17O", "quadrupole_coupling_size_MHz": 4.98, "highest_NQR_line_MHz": 1.49}, "O4": {"Vzz_1e21_V_per_m2": 8.48, "asymmetry": 0.04, "isotope": "17O", "quadrupole_coupling_size_MHz": 5.25, "highest_NQR_line_MHz": 1.57}, "F1": {"Vzz_1e21_V_per_m2": -2.68, "asymmetry": 0.25}, "F2": {"Vzz_1e21_V_per_m2": -2.5, "asymmetry": 0.25}}}, "structure": {"cell": {"a": 5.191, "b": 13.686, "c": 11.648}, "sites": [["Na", "8d", 0.2399, 0.2455, 0.1715], ["Na", "8d", 0.2447, 0.3772, 0.9185], ["Mg", "8d", 0.2209, 0.4865, 0.6765], ["P", "8d", 0.2064, 0.1179, 0.9123], ["O", "8d", 0.0871, 0.1018, 0.6076], ["O", "8d", 0.1473, 0.4639, 0.3476], ["O", "8d", 0.2113, 0.2819, 0.3682], ["O", "8d", 0.2362, 0.3909, 0.5418], ["F", "4c", 0, 0.0896, 0.25], ["F", "4c", 0, 0.6232, 0.25]], "relaxed_in": "r²SCAN", "starting_structure": "a measured one from the Crystallography Open Database"}, "ground_state": {"method": "r²SCAN", "program": "dft", "energy_above_hull_meV_per_atom": 0, "magnetic_order": "none"}, "notes_on_the_results": {"notes": ["Where the asymmetry is near 1, Vzz's sign and axis say little."]}, "run_times": {"this_property": ["r²SCAN single point with electric field gradients (72 atoms, 60 k-points): 43 s on 16 vCPUs (Intel Xeon)."]}}